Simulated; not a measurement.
{"formula": "In2AlAs3", "space_group": "I-4m2", "property": "Seebeck coefficient against doping and temperature", "of": {"carriers": "holes"}, "method": {"name": "Boltzmann equation at a constant relaxation time, on r²SCAN's bands with spin–orbit coupling and without rVV10", "program": "The DFT code and BoltzTraP2 26.3.1", "known_error": "In our tests on 18 doped crystals with gaps under 1 eV in r²SCAN, it missed 76 measured coefficients by 24 μV/K in the median, and nine in ten by under 100. Our checks add no k-points between the lines that a note describes, so a value can occasionally be off by several times what they show, above all where many bands cross near an edge, as in a supercell."}, "notes": ["Each mass is that of one parabolic band with as many holes and the same conductivity or Seebeck coefficient. Those are of the holes alone, and count the undoped crystal's own among them.", "The values without an axis are for grains of all orientations side by side.", "While one sign of carrier conducts, the coefficient depends on how the relaxation time changes with energy, and not on its length. The second set of values has scattering in proportion to the density of states, which in doped crystals missed measurements by more, nearly always falling short, and sometimes had the wrong sign.", "Doping only moves the Fermi level in the static crystal's bands, which is crude at 10²¹ per cm³. Phonon drag and polarons are left out, and whether the crystal can be so doped or so heated isn't calculated."], "caution": "Some of these results are doubtful; see the notes after them.", "structure": {"cell": {"a": 4.196, "c": 17.837}, "sites": [["In", "4e", 0, 0, 0.3374], ["Al", "2a", 0, 0, 0], ["As", "2c", 0, 0.5, 0.25], ["As", "4f", 0, 0.5, 0.5742]], "relaxed_in": "r²SCAN+rVV10", "starting_structure": "a calculated one, made by putting other elements into a structure from the Materials Project or the Crystallography Open Database and relaxing it with the learned potential PET-OMat"}, "values": {"net_doping_per_cm3": [1e+18, 1e+19, 1e+20, 1e+21], "seebeck_coefficient_microvolt_per_K": {"300 K": [389, 227, 111, 43], "600 K": [554, 362, 194, 81], "900 K": [546, 439, 256, 113]}, "seebeck_coefficient_with_scattering_by_density_of_states_microvolt_per_K": {"300 K": [247, 87, 51, 11], "600 K": [400, 218, 95, 28], "900 K": [-266, 280, 143, 48]}, "seebeck_coefficient_by_axis_microvolt_per_K": {"a": {"300 K": [378, 220, 111, 43], "600 K": [549, 358, 192, 83], "900 K": [543, 438, 255, 117]}, "c": {"300 K": [425, 248, 112, 44], "600 K": [567, 372, 198, 77], "900 K": [554, 444, 258, 103]}}, "conductivity_over_relaxation_time_1e18_per_ohm_m_s": {"300 K": [0.069, 0.6, 5.1, 42], "600 K": [0.053, 0.52, 4.9, 41], "900 K": [0.052, 0.48, 4.6, 40]}, "conductivity_over_relaxation_time_by_axis_1e18_per_ohm_m_s": {"a": {"300 K": [0.08, 0.68, 5.5, 44], "600 K": [0.058, 0.57, 5.3, 43], "900 K": [0.056, 0.51, 4.9, 42]}, "c": {"300 K": [0.047, 0.45, 4.3, 39], "600 K": [0.043, 0.43, 4.1, 37], "900 K": [0.043, 0.4, 3.9, 34]}}, "undoped_seebeck_coefficient_microvolt_per_K": {"600 K": -484, "900 K": -315}, "undoped_seebeck_coefficient_with_scattering_by_density_of_states_microvolt_per_K": {"600 K": -636, "900 K": -414}, "undoped_seebeck_coefficient_by_axis_microvolt_per_K": {"a": {"600 K": -484, "900 K": -318}, "c": {"600 K": -484, "900 K": -307}}, "undoped_conductivity_over_relaxation_time_1e18_per_ohm_m_s": {"600 K": 0.0017, "900 K": 0.038}, "undoped_conductivity_over_relaxation_time_by_axis_1e18_per_ohm_m_s": {"a": {"600 K": 0.0018, "900 K": 0.042}, "c": {"600 K": 0.0013, "900 K": 0.031}}, "undoped_carriers_of_each_sign_per_cm3": {"600 K": 4000000000000000.0, "900 K": 1.1e+17}, "fermi_level_below_the_valence_band_top_eV": {"300 K": [-0.04, 0.03, 0.13, 0.37], "600 K": [-0.17, -0.05, 0.1, 0.35], "900 K": [-0.33, -0.15, 0.05, 0.33]}, "conductivity_mass_in_electron_masses": {"300 K": [0.41, 0.47, 0.55, 0.67], "600 K": [0.53, 0.54, 0.58, 0.69], "900 K": [0.59, 0.59, 0.61, 0.71]}, "seebeck_mass_in_electron_masses": {"300 K": [0.44, 0.56, 0.88, 1.4], "600 K": [0.8, 0.83, 0.98, 1.4], "900 K": [1.0, 1.0, 1.1, 1.4]}, "highest_power_factor_over_relaxation_time_1e10_W_per_m_K2_s": {"300 K": 7.8, "600 K": 27, "900 K": 50}, "doping_at_that_power_factor_per_cm3": {"300 K": 1e+21, "600 K": 1e+21, "900 K": 1e+21}, "seebeck_coefficient_at_that_power_factor_microvolt_per_K": {"300 K": 43, "600 K": 82, "900 K": 115}, "with_a_coefficient_of_at_least_100_microvolt_per_K": {"highest_power_factor_over_relaxation_time_1e10_W_per_m_K2_s": {"300 K": 6.4, "600 K": 26}, "doping_at_that_power_factor_per_cm3": {"300 K": 1e+20, "600 K": 6e+20}, "seebeck_coefficient_at_that_power_factor_microvolt_per_K": {"300 K": 100, "600 K": 101}}, "gap_of_these_bands_eV": 0.75}, "ground_state": {"method": "r²SCAN+rVV10", "program": "dft", "energy_above_hull_meV_per_atom": 13, "magnetic_order": "none"}, "notes_on_the_results": {"notes": ["The undoped crystal's own electrons and holes change the coefficient by 10 μV/K or more up to 10¹⁸ per cm³ at 900 K, and the second set's often at heavier doping and lower temperature too. Those values hang on the gap, and on giving electrons and holes the same relaxation time. r²SCAN usually makes a gap too narrow. HSE06 gives these bands a gap of 1.03 eV.", "The bands have a gap of 0.75 eV, against a gap of 0.85 eV without spin–orbit coupling.", "Within 0.3 eV of their top, the valence bands have maxima at Γ (one valley) and at Γ (one valley, 0.10 eV lower).", "The sums count the calculated bands' states within 1.2 eV of the band edges, with BoltzTraP2's limit on the Fermi function's argument (fd._FD_XMAX) set to 60. For the second set, our script finds the mean squared velocity at each energy in bins of 0.005 meV, on up to eight randomly shifted k-meshes.", "BoltzTraP2 interpolated the bands from 373 k-points that symmetry leaves distinct, and misses further points near the edges by about 1 meV. The crystal's lattice planes lie up to 8.9 Å apart, so each k-point near a band edge was put on a line of 12 across the zone, at right angles to those planes. As a check, the sums were repeated with lines of half as many, and with a Fourier series that is smoother from one line to the next, each time with other random shifts. That changes the given tables of Seebeck coefficients and conductivities by 2% or less, with a coefficient's size taken as at least 86 μV/K and at most 500.", "The undoped values hang on the gap, and the coefficient above all on the assumption that electrons and holes have the same relaxation time. At 600 K they hold only for a perfect crystal, since a real one's defects can outnumber so few carriers. At 300 K so few carriers cross the gap that they aren't given.", "The highest power factor is sought among the dopings of 10¹⁷ to 10²¹ per cm³ that give the coefficient the carriers' own sign, and leave the Fermi level within 0.5 eV of the gap. At 300 K it is still rising at one of those limits. At 300 and 600 K its coefficient is under 100 μV/K in size, so the carriers' own conduction of heat would leave a poor thermoelectric.", "The remaining notes are on the crystal's structure and ground state.", "At its size, the gap in r²SCAN+rVV10 is typically 20 to 40% too narrow, by our tests, and can be under half the real one."]}, "run_times": {"this_property": ["r²SCAN single point, 2 runs (6 atoms): 9 s (243 k-points) and 10 s (64 k-points) on 4 vCPUs (AMD EPYC).", "r²SCAN single point with band energies, 2 runs (6 atoms, 144 k-points): 7 s (bands at 3 k-points) and 16 s (bands at 87 k-points) on 4 vCPUs (AMD EPYC).", "r²SCAN+SOC single point with band energies, 3 runs (6 atoms, 147 k-points): from 11 s (bands at 30 k-points) to 23 s (bands at 57 k-points) on 16 vCPUs (AMD EPYC), summing to 54 s.", "r²SCAN+SOC single point with band energies, 2 runs (6 atoms, 147 k-points): 22 s (bands at 15 k-points) and 3.3 min (bands at 223 k-points) on 4 vCPUs.", "BoltzTraP2, band interpolation and Boltzmann transport, 3 runs (6 atoms, 12 bands): from 16 s (373 irreducible k-points) to 29 s (309 irreducible k-points) on 4 vCPUs (AMD EPYC), summing to 74 s.", "BoltzTraP2, band interpolation and search for valleys (6 atoms, 12 bands, 156 irreducible k-points): 8 s on 4 vCPUs (Intel Xeon).", "Together these used 37 vCPU-minutes."]}}